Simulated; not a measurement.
{"formula": "Y2MgRh4Sn3", "space_group": "P-4m2", "property": "optical response and colour of a metal", "method": {"name": "r²SCAN", "program": "dft", "known_error": "In our tests on 21 metals, its reflectance near 633 nm missed the measured one by 4 percentage points in the median, but by 19 to 28 in copper, TiN and AuAl₂, and in an earlier test by 38 in VN."}, "notes": ["The spectrum is that of independent particles, without local fields or spin–orbit coupling. The free electrons' damping isn't calculated, but taken as 0.1 eV. The transitions between bands are smeared by 0.1 eV, and their lifetimes, which would smooth peaks and dips, are left out.", "A reflectance is a flat surface's at normal incidence, and the colour is that of its mirror reflection in daylight. They and ε are means over polarisations. The film is free-standing and has that mean ε, and the sunlight is AM1.5G. The sphere is far smaller than the wavelength, and a value for a range is a mean over photon energy. The dip is the lowest clear local minimum from 390 to 750 nm, and its place is only rough.", "The lowest plasmon is taken as the first energy at which ε₁ rises through zero with an ε₂ under 2, or under 5 if that zero is sharp. The strongest peak of energy loss can lie far higher. Over 8 eV ε₁ often grazes zero, so the plasmon can be many eV wide, and another zero could have counted. Its energy hasn't been tested against measurement."], "values": {"unscreened_plasma_energy_of_free_electrons_eV": 3.94, "least_unscreened_plasma_energy_over_polarisations_eV": 3.65, "polarisation_of_plasmon_and_onset": "across c", "lowest_plasmon_eV": 14.2, "interband_onset_eV": null, "reflectance_percent": {"450 nm": 49, "550 nm": 53, "633 nm": 51, "650 nm": 51}, "permittivity_at_633_nm": {"ε1": -1.2, "ε2": 16}, "dip_in_reflectance": {"wavelength_nm": 640, "reflectance_percent": 51}, "interband_ε2": {"0.5 eV": 67, "0.75 eV": 40, "1 eV": 33, "1.25 eV": 20, "1.5 eV": 19, "2 eV": 15, "3 eV": 9.6, "5 eV": 6.5}, "plasmonic_quality_−ε1/ε2_at_633_nm": 0.08, "colour_CIELAB": {"L*": 78, "a*": -5, "b*": 3, "C*": 6}, "sunlight_absorbed_by_an_opaque_piece_percent": 41, "daylight_through_a_10_nm_film_percent": 27, "width_of_hyperbolic_range_eV": 0.0, "absorption_of_a_small_sphere_in_water_um2_per_um3": {"400 to 700 nm": 21, "700 to 1350 nm": 6.6}, "mean_interband_ε2_from_800_to_2500_nm": 33}, "structure": {"cell": {"a": 4.245, "c": 11.298}, "sites": [["Y", "2g", 0, 0.5, 0.2491], ["Mg", "1a", 0, 0, 0], ["Rh", "1c", 0.5, 0.5, 0.5], ["Rh", "1d", 0, 0, 0.5], ["Rh", "2g", 0, 0.5, 0.858], ["Sn", "1b", 0.5, 0.5, 0], ["Sn", "2g", 0, 0.5, 0.6307]], "relaxed_in": "r²SCAN", "starting_structure": "a guess, made by putting other elements into a known structure and scaling its cell"}, "ground_state": {"method": "r²SCAN", "program": "dft", "energy_above_hull_meV_per_atom": 128, "magnetic_order": "none"}, "notes_on_the_results": {"notes": ["The free electrons' plasma energy is 3.94 eV (4.1 across c and 3.7 along c). The plasmon is given for light polarised across c, where the crystal conducts best. That polarisation's ε₁ first rises through zero at 3.61 eV, but with an ε₂ of 6.7 that is too damped to count as a plasmon. The lowest zero that is sharp, or has little loss, is the plasmon at 14.20 eV.", "For light polarised across c, the ε₂ of the transitions between bands is already over 1 at 0.3 eV, the lowest energy that is looked at, so no onset is given. A clear window, in which it stays under 1 just above the plasmon, is looked for only where the plasmon lies under 5 eV.", "At 633 nm, by axis, ε is −3.1 + 18i across c and 2.6 + 11i along c. Depending on the polarisation, it reflects 56% across c and 41% along c, a contrast of 15 points.", "The absorption of a small sphere of it in water has no strong, clear peak between 0.5 and 5 eV, but rises to 63 μm² per μm³ by 5 eV. The sphere's plasmon needs ε₁ near −3.5 and a small ε₂.", "From 4.45 eV to 5.73 eV, ε₁ is negative for one polarisation and positive for another, and that is the widest of several such stretches. But to count as hyperbolic it has to be larger in size than ε₂ in both, and no such range is 0.05 eV wide. Within that stretch it comes nearest at 4.68 eV, where ε is 1.0 + 6.1i across c and −1.4 + 7.1i along c."]}, "run_times": {"this_property": ["r²SCAN single point with independent-particle optics (10 atoms, 294 k-points, 147-point k-mesh for the optics, 164 bands, k·p interpolation between the k-points): 1.8 min on 4 vCPUs (AMD EPYC)."]}}